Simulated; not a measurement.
{"formula": "Rh3SbTe", "space_group": "Pmc2_1", "property": "Bader charges", "method": {"name": "r²SCAN, with Bader's analysis of the density", "program": "our DFT code", "known_error": "In our tests on over 100 crystals, our DFT code's and VASP's mean charges of an element differed by 0.01 e in the median, and by about 0.3 e at most, in perchlorates, where our DFT code's match a calculation with all the electrons."}, "notes": ["Sites are numbered by element in the order of the structure's list, and are given only where an element's atoms differ by 0.05 e or more.", "A Bader charge is not an oxidation state: in a salt it's usually smaller, and in an alloy it also counts how the atoms share the space.", "Our own script averages the atoms' charges, and gives any maximum of the density on a bond between two like atoms of a non-metal or metalloid to those atoms.", "Electrons between the atoms, as in an electride, count as an atom's unless the density has a maximum there.", "The values leave out spin–orbit coupling."], "values": {"mean_charges_e": {"Rh": -0.31, "Sb": 0.64, "Te": 0.29}, "charges_of_unlike_sites_e": {"Rh1": -0.24, "Rh2": -0.38, "Rh3": -0.32}, "mean_basin_volumes_Å3": {"Rh": 17.8, "Sb": 19.1, "Te": 24.9}}, "structure": {"cell": {"a": 4.114, "b": 7.551, "c": 6.259}, "sites": [["Rh", "2a", 0, 0.0687, 0], ["Rh", "2a", 0, 0.3029, 0.4004], ["Rh", "2b", 0.5, 0.1794, 0.6861], ["Sb", "2b", 0.5, 0.1519, 0.2551], ["Te", "2a", 0, 0.3687, 0.7967]], "relaxed_in": "r²SCAN", "starting_structure": "a calculated one from the Alexandria database"}, "ground_state": {"method": "r²SCAN", "program": "our DFT code", "energy_above_hull_meV_per_atom": 33, "magnetic_order": "none"}, "run_times": {"this_property": ["Our DFT code, r²SCAN single point with Bader charges (10 atoms, 450 k-points): 62 s on 4 vCPUs (AMD EPYC)."]}}